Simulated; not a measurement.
{"formula": "Zr2CuIn", "space_group": "I4/mmm", "property": "Bader charges", "method": {"name": "r²SCAN, with Bader's analysis of the density", "program": "our DFT code", "known_error": "In our tests on over 100 crystals, our DFT code's and VASP's mean charges of an element differed by 0.01 e in the median, and by about 0.3 e at most, in perchlorates, where our DFT code's match a calculation with all the electrons."}, "notes": ["Sites are numbered by element in the order of the structure's list, and are given only where an element's atoms differ by 0.05 e or more.", "A Bader charge is not an oxidation state: in a salt it's usually smaller, and in an alloy it also counts how the atoms share the space.", "Our own script averages the atoms' charges, and gives any maximum of the density on a bond between two like atoms of a non-metal or metalloid to those atoms.", "Electrons between the atoms, as in an electride, count as an atom's unless the density has a maximum there."], "values": {"mean_charges_e": {"Zr": 0.75, "Cu": -0.74, "In": -0.75}, "charges_of_unlike_sites_e": {"Zr1": 0.48, "Zr2": 1.02}, "mean_basin_volumes_Å3": {"Zr": 18.9, "Cu": 16.3, "In": 23.6}}, "structure": {"cell": {"a": 4.425, "c": 15.873}, "sites": [["Zr", "4c", 0, 0.5, 0], ["Zr", "4e", 0, 0, 0.148], ["Cu", "4d", 0, 0.5, 0.25], ["In", "4e", 0, 0, 0.3573]], "relaxed_in": "r²SCAN", "starting_structure": "a calculated one from the Alexandria database"}, "ground_state": {"method": "r²SCAN", "program": "our DFT code", "energy_above_hull_meV_per_atom": 68, "magnetic_order": "none"}, "run_times": {"this_property": ["Our DFT code, r²SCAN single point with Bader charges (8 atoms, 576 k-points): 17 s on 4 vCPUs (AMD EPYC)."]}}